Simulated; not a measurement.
{"formula": "SeF", "space_group": "P1", "property": "effective masses", "method": {"name": "r²SCAN+rVV10 without spin–orbit coupling or phonons, as the bare bands' conductivity masses, averaged over each edge's carriers at 300 K", "program": "The DFT code and BoltzTraP2 26.3.1", "known_error": "In our tests against HSE06 with spin–orbit coupling, r²SCAN's mean masses were 8% off for the electrons of 12 semiconductors and 13% off for the holes of nine, which were mostly too light."}, "notes": ["A carrier's mass is the harmonic mean over directions.", "The distance to the next band is the least at one k-point, among the states within 0.1 eV of the edge.", "Coordinates of k are in the reciprocal axes of the conventional cell.", "The remaining notes are on the crystal's structure and ground state.", "The gap of a halide in r²SCAN+rVV10 is typically 25 to 35% too narrow, by our tests."], "caution": "The crystal's structure or ground state is in some doubt; see the notes after the results.", "structure": {"cell": {"a": 4.872, "b": 6.812, "c": 6.392, "alpha": 72.24, "beta": 69.68, "gamma": 62.63}, "sites": [["Se", "1a", 0, 0, 0], ["Se", "1a", -0.0669, 0.7393, 0.4885], ["Se", "1a", 0.1145, 0.1877, 0.1968], ["Se", "1a", 0.5137, 0.2812, 0.929], ["F", "1a", -0.136, 0.6499, 0.7812], ["F", "1a", 0.181, 0.4471, 0.464], ["F", "1a", 0.6361, 0.6831, 0.4633], ["F", "1a", 0.6238, 0.0069, 0.5486]], "relaxed_in": "r²SCAN+rVV10", "starting_structure": "a calculated one from the Alexandria database"}, "values": {"electron_mass_mₑ": 2.2, "electron_masses_by_direction_mₑ": {"at 9° from a": 1.1, "at 9° from the normal to the ac plane": 2.9, "at 12° from the normal to the ab plane": 8.1}, "electron_density_of_states_mass_mₑ": 4.6, "effective_density_of_conduction_states_at_300_K_per_cm3": 2.5e+20, "conduction_bottom_at": "zone-boundary point k = (0.5, 0, 0.5)", "distance_to_the_next_conduction_band_eV": 0.15, "hole_mass_mₑ": 1.6, "hole_masses_by_direction_mₑ": {"at 3° from a": 0.58, "at 20° from [1−10]": 13, "at 15° from the normal to the ab plane": 39}, "hole_density_of_states_mass_mₑ": 4.8, "effective_density_of_valence_states_at_300_K_per_cm3": 2.6e+20, "valence_top_at": "zone-boundary point k = (0.5, 0, 0)", "distance_to_the_next_valence_band_eV": 0.29}, "ground_state": {"method": "r²SCAN+rVV10", "program": "dft", "energy_above_hull_meV_per_atom": 60, "magnetic_order": "none"}, "notes_on_the_results": {"notes": ["The remaining notes are on the crystal's structure and ground state.", "The crystal's relaxation moved far from the starting structure.", "Another structure of this formula, one from Alexandria in space group P1 too but with its atoms arranged differently, lies 28 meV per atom below the crystal."]}, "run_times": {"this_property": ["r²SCAN+rVV10 single point with band energies, 5 runs (8 atoms, 60 k-points): from 11 s (bands at 163 k-points) to 17 s (bands at 283 k-points) on 16 vCPUs (AMD EPYC), summing to 71 s.", "BoltzTraP2, band interpolation and Boltzmann transport (8 atoms, 4 bands, 677 irreducible k-points): 11 s on 4 vCPUs (AMD EPYC).", "Together these used 20 vCPU-minutes."]}}